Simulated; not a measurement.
{"film": "NbSi2", "face": "NbSi₂(10-12)", "precursor": "Nb(CH3)3Cl2", "co_reactants": ["SiH3CH3"], "about": "A calculated cycle of thermal atomic layer deposition (ALD), in growth on one face of the film itself, so it says nothing of nucleation on another material. Its values are calculated, and use a measurement only where they say so. The precursor and the process may never have been tried, and volatility wasn't calculated. * marks an adsorbed species, (g) a gas and (s) a solid. Formulas show which atoms are joined, and no multiple bonds.", "caveat": "In rev-vdW-DF2's tests of this slab with Cl, CO and an adatom, a finer k-mesh than the energies' moved an energy of adsorption by up to 0.006 eV (0.5%), a wider cell (where the site was the same) by 0.01 eV (1.0%), and more held layers by 0.03 eV (2.5%), where the percentages are of those energies' mean size.", "series": ["Thermal ALD on NbSi₂(10-12) with SiH3CH3, in which the metal's precursor changes", "Thermal ALD on NbSi₂(10-12) from Nb(CH3)3Cl2, in which the co-reactant changes", "Thermal ALD from Nb(CH3)3Cl2 and SiH3CH3, in which the film or its face changes"], "method": {"slab": "The slab was cut from the crystal at rev-vdW-DF2's lattice (a = 4.810, c = 6.607 Å), and is 7.6 Å thick, with its lowest 52% of atoms held and Si outermost. In rev-vdW-DF2 it had the lowest surface energy, by only 1 to 3%, of 24 endings of 6 low-index faces that aren't polar, each in its smallest cell, at chemical potentials midway between those of the film's equilibria with its two neighbouring solids.", "dft": "Plane-wave PAW DFT in our DFT code. Each adsorbed fragment and each step was calculated alone on a slab about 11 to 14 Å wide. Learned potentials proposed poses and paths, and rev-vdW-DF2 gave the structures and the adsorbates' harmonic vibrations. r²SCAN+rVV10, optB88-vdW and RPBE are single points on those. optB88-vdW is close kin to rev-vdW-DF2, so their agreement shows little. RPBE has no dispersion, and can leave a molecule unbound on those structures, which acts as a false barrier to its landing, so its kinetics means little for bulky precursors.", "network": "The steps were listed by rule: the loss of each ligand, the scissions of small fragments, chosen transfers of H and of ligands, and the ways to volatile products. A step outside that list may be faster. A metal complex or silane that any of our cycles doses is taken only in the pose in which it lands, even where a step makes it on the face. Some have a form that is lower by 0.2 to about 2 eV, so such a step can be far too slow. No step here joins C* to C2*, which can matter. ", "rates": "Harmonic transition-state theory, on the adsorbates' own modes less a saddle's lowest, with those under 50 cm⁻¹ raised to that, and ideal gases with their full entropy. There's no tunnelling, and equivalent paths count once. Diffusion and a molecule's landing in its adsorbed state are assumed to have no barrier. An atom joins or leaves a solid, with no barrier, as a bare adatom. On a flat face a lone one usually lies well above the solid, so the last ligand may leave more easily at a real step or island. A metal atom can also do so with one of the face's O, as at a kink, and in a further run with one halogen. Either can give etching, which may or may not be real. Where DFT's layers of a compound film's own elements, or of Al or Zn, gather into islands, atoms also pass straight between those and the solids, which can speed etching as well as growth, though a step's values are a lone adatom's. Other atoms first have to leave theirs.", "simulation": "Our own mean-field rate equations, with 15 sites a nm² and nothing fitted to measurements, ran from the clean face for up to 100 cycles. Residues can go on building up for thousands, so even a growth that isn't marked as still changing may later fall, or stop. By-products never return, one with a metal, Si or B but no C or H leaves no faster than its vapour pressure in that functional allows (where it isn't also a reactant, and the calculated solids and 100 Pa of O2 can make it up; RPBE's is often many powers of ten above the others', and can give false etching), and the face keeps its structure. In a cycle, residues stay on top and block the face, and a solid that their chemical potentials favour is only noted. The precursor was also run by itself, on the steps that all its cycles on this face share, and once more with its metal's carbides, nitrides, oxides and phosphides free to grow and one atomic layer of the film within reach. Any carbon of its own can also become graphite, with no barrier, in a third such run, and in no other. In those three its own O, and its N except on a nitride, are crowded as its other fragments are. No other solid has a surface of its own, so the model can miss the growth of an oxide that ends a real window. The cycles ended sooner only where they repeated exactly, or were very slow to integrate. Any others are marked as still changing if their deposit varied by over 5% plus 0.005 atoms a nm² in the last 30, unless they swing. A swing's mean can depend on the time steps. The metal and each calculated compound of the film's two elements can grow, with no barrier to nucleation or to mixing, though a bare metal atom reaches a compound only through its pure solid, and one atomic layer of the earlier film can react in each cycle, or in the whole of a reactant's run by itself. Many windows rest on that depth. Si or B that nothing takes up stays adsorbed, so its dose limits itself by assumption. Bare foreign adatoms that are under 1e-20 a site name no solid, unless the face also holds islands of them, or bare carbon chains.", "crowding": "A fragment's binding weakens as in DFT's layers of it, or of one with the same two or more atoms other than H, and steeply beyond the densest, which a small cell can make too sharp for a large ligand. Any other, and NH3, is raised by the layer's spreading pressure times its van der Waals footprint, and if it's volatile by at most its binding. Any attraction in DFT's layers is left out, unless single atoms gather into islands. A gas with a calculated vapour pressure counts as volatile above 1e-4 Pa, a sharp switch that can itself start or stop the growth. Only this cycle's own layers lend their curves, so another cycle on this face may crowd the same fragment differently. A molecule that may lie on top of the layer takes almost no room, so one that evaporates slowly can pile up past a layer. A metal complex's saddle is raised as its reactants are, and any other by the mean of its two sides. There are no hydrogen bonds between unlike species, so NH3 and H2O are hindered too much. In 5678 of our rev-vdW-DF2 calculations of a fragment or a saddle in a layer of another, made after this rule was chosen, the mean rise was 0.52 eV, and 0.80 eV by this rule, whose mean error was 0.50 eV (77% of the rises' mean size). 40% of those layers were of O, CO, Cl or F, and 75% on pure metals. A full layer can jam, since a step's products need their whole size in it, which can give a false lack of growth. Growth can be very sensitive to those sizes: making one residue 7% smaller cut one cycle's a hundredfold, and giving fragments that differ only in H their own sizes, in place of one, moved some onsets by over 200 K, in several functionals alike. The model also assumes that H crowds only H, that bare metal atoms crowd only each other, that a co-reactant's own O, N, halogen, Si, B, Al or Zn species crowd only each other (but for O beside a halide or oxide precursor), and that all the rest crowd each other. In DFT's layers those groups do crowd each other. The assumption stands in for a real layer's defects and for reactions on top of it, so the groups' amounts can add up to more than a real face holds. One further run has a single group."}, "checks_against_measurements": ["This model missed our pass mark against published processes (70% of each outcome right, and temperatures within 50 K, better than guessing their median and 75% in order). So did an earlier version, whose cases guided its changes. It ran at its own doses, on flat faces, and is fitted to no case, but wasn't built blind to any. Growth counted, self-limited or not, at any temperature that the paper tried, unless one foreign solid stayed favoured. The figures are rev-vdW-DF2's. Its new cases are too few for a pass. Of 6 processes that grew the metal, it grew it in 3, but all of those are just old cases with one more dose. In 6 that grew an oxide or a nitride, it grew no metal, but nothing else either. For 7 precursors, its temperatures of decomposition were a mean 219 K from the published ones (42% of the absolute temperature; +162 K with its sign), or 120 K (23%; +40 K) if their carbon can become graphite, against 85 K for guessing their median. Many of the published ones are only upper bounds, and one is disputed. On the old cases, which are no test of the changes, it grew the metal in 19 of the 24 that did (RPBE in 4, and rev-vdW-DF2 in 2 if every adsorbate crowds every other), and wrongly in 3 of the 11 that didn't. It was off by 78 K (16%; +58 K) in 18 lowest reported temperatures of growth, against 47 K for guessing, and by 267 K (50%; +255 K) in 8 of decomposition, or 126 K (24%; +37 K) with graphite, against 86 K. Temperatures outside 50 to 650 °C count as those ends, and without graphite 9 of the 15 precursors didn't decompose below 650 °C. Most of the processes that grew the metal burn the ligands of Ru, Rh or Ir, and none confirms the model's growth from a chloride, or of a silicide or an aluminide.", "Against the tabulated enthalpies of 26 whole reactions of 12 precursors (halides, carbonyls and RuO₄), for each molecule of precursor, the mean absolute error was 1.57 eV (47% of the mean size) in rev-vdW-DF2, 1.59 (47%) in r²SCAN+rVV10, 1.94 (57%) in optB88-vdW and 1.76 (52%) in RPBE. Every one was too far uphill in every method, so the methods' spread doesn't show this error. VASP repeated three of them in all but RPBE, and was a further 0.05 to 0.36 eV uphill (2% to 13% of the error). In rev-vdW-DF2, 93 differences between them of over 0.3 eV (5.1 on average) were 15% off, and 95% had the right sign. So rev-vdW-DF2 missed our pass mark (0.5 eV and 15%). For 3 that burn two precursors' ligands, the mean absolute error was 5.53 eV (8.9% of the mean size) in rev-vdW-DF2, 4.46 (7.1%) in r²SCAN+rVV10, 5.67 (9.1%) in optB88-vdW and 4.88 (7.8%) in RPBE. So rev-vdW-DF2 missed our pass mark (the same).", "Against 15 barriers of small molecules on Ru, Rh, Ir and NiAl, derived from measurements (three are those of functionals that match molecular beams, one of them RPBE), the mean absolute error was 0.41 eV (46% of the mean size) in rev-vdW-DF2, 0.50 (55%) in r²SCAN+rVV10, 0.35 (39%) in optB88-vdW and 0.16 (18%) in RPBE. On average rev-vdW-DF2 put the 7 from the gas 0.56 eV (77%) too low, the 5 splittings on the surface 0.29 eV (31%) too low and the 3 recombinations 0.28 eV (22%) too high. In rev-vdW-DF2, 29 differences between them of over 0.2 eV (0.87 on average) were 58% off, and 86% had the right sign. So rev-vdW-DF2 missed our pass mark (0.2 eV and 25%, with differences under 50% off and 85% right in sign). RPBE met it. Trends between faces are barely tested. No measured case had a halogen, a precursor or a large ligand, or was on Mo or a silicide.", "Against 9 binding energies of H, O and small molecules on Ru, Rh and Ir, derived from measurements, the mean absolute error was 0.33 eV (29% of the mean size) in rev-vdW-DF2, 0.49 (43%) in r²SCAN+rVV10, 0.33 (29%) in optB88-vdW and 0.29 (25%) in RPBE. In rev-vdW-DF2, all of them were too strong. RPBE's error is mostly that of NH₃ and two alkanes, which it binds too weakly or not at all. So rev-vdW-DF2 missed our pass mark (0.2 eV and 25%, with differences under 50% off and 85% right in sign). Trends between faces are barely tested. No measured case had a halogen, a precursor or a large ligand, or was on Mo or a compound."], "this_network": {"fragments": 61, "steps": {"with a saddle": 92, "with an estimated top": 6, "dropped, since a fragment of theirs falls apart by itself": 1}, "layers": 12}, "how_steps_are_given": "All are for the bare face, and count from reactants that lie apart, so crowding changes them. A rate is the constant times each reactant's coverage, and a landing's is for one site at its dose's pressure. The lists of fastest steps rank only scissions, chosen transfers and desorption, and not additions or most other reverse steps, which may be faster.", "cycle": {"simulation": "rev-vdW-DF2's at 350 °C", "outcome": "self-limited growth, with solid C favoured; the precursor by itself deposits more if its residues can form NbC", "its last cycle's balance for each Nb atom, to two figures, without traces but with side reactions, which an endless supply of gas can make huge": "Nb(CH3)3Cl2(g) + 3 SiH3CH3(g) → NbSi2(s) + SiCl2(g) + 3 C2H2(g) + 10 H2(g)", "route": "One closed route along that cycle's net flows, for one unit of NbSi2. Others run beside it, so its net reaction needn't be the balance.", "net": {"reaction": "Nb(CH3)3Cl2(g) + 3 SiH3CH3(g) → NbSi2(s) + SiCl2(g) + 3 C2H2(g) + 21/2 H2(g)", "electronic energy, and free energy at 200, 300 and 400 °C with each gas at 1 bar, in eV": {"rev-vdW-DF2": [9.28, 2.01, 0.79, -0.45], "r²SCAN+rVV10": [10.86, 3.59, 2.37, 1.13], "optB88-vdW": [9.69, 2.41, 1.19, -0.05], "RPBE": [9.51, 2.23, 1.01, -0.23]}, "by_other_methods": {"about": "Enthalpy at 298 K, partly from measurement. The gases and the solid's free atoms are in each method, in Gaussians, with rev-vdW-DF2's vibrations. It has no spin–orbit coupling, whose lowering of a heavy atom would put deposition further downhill. No rate or simulation uses it. Against the tabulated enthalpies of 12 reductions of gaseous halides and oxides by H₂, the mean absolute error was 0.46 eV (20% of the mean size) in ωB97M-V, 0.55 (23%) in ωB97M(2) and 0.35 (15%) in CCSD(T). So ωB97M-V missed our pass mark (0.5 eV and 15%). On the 26 reactions by which the slabs' methods were checked, the mean absolute error was 0.72 eV (21% of the mean size) in ωB97M-V, 0.85 (25%) in ωB97M(2) and 0.32 (9.4%) in CCSD(T). On the 3 that burn ligands, the mean absolute error was 1.68 eV (2.7% of the mean size) in ωB97M-V, 1.68 (2.7%) in ωB97M(2) and 0.32 (2.1%) in CCSD(T) (on the 1 that gave a value). No scored case had Rh or Ir.", "enthalpy_at_25_°C_eV": {"CCSD(T)": 7.37, "ωB97M-V": 7.71, "ωB97M(2)": 7.82}}}, "doses": [{"dose": "Nb(CH3)3Cl2", "sum": "Nb(CH3)3Cl2(g) + 3 Si* → NbSi2(s) + SiCl2(g) + 3/2 C2H2(g) + 3 H2(g)", "steps": [{"step": "Nb(CH3)3Cl2(g) → Nb(CH3)3Cl2*", "rev-vdW-DF2": [-1.72, 0.0, 3.7, 3.7, 3.7], "r²SCAN+rVV10": [-1.68, 0.0, 3.7, 3.7, 3.7], "optB88-vdW": [-1.56, 0.0, 3.7, 3.7, 3.7], "RPBE": [0.41, 0.41, -9.9, -9.0, -8.2]}, {"step": "Nb(CH3)3Cl2* → Nb(CH3)2Cl2* + CH3*", "rev-vdW-DF2": [-1.55, 0.16, 11.4, 11.7, 11.9], "r²SCAN+rVV10": [-1.71, 0.17, 11.3, 11.7, 11.9], "optB88-vdW": [-1.53, 0.16, 11.4, 11.7, 11.9], "RPBE": [-1.63, 0.15, 11.6, 11.9, 12.1], "bonds_at_the_saddle": "Nb–C 3.10 Å", "log10_prefactor": 13.2}, {"step": "Nb(CH3)2Cl2* → Nb(CH3)Cl2* + CH3*", "note": "Its top isn't a converged saddle, but is held where a learned potential's was.", "rev-vdW-DF2": [-1.06, 0.02, 12.5, 12.6, 12.6], "r²SCAN+rVV10": [-1.36, 0.02, 12.5, 12.6, 12.6], "optB88-vdW": [-1.02, 0.01, 12.7, 12.7, 12.7], "RPBE": [-1.37, 0.01, 12.7, 12.7, 12.7], "log10_prefactor": 12.8}, {"step": "Nb(CH3)Cl2* → Nb(CH3)Cl* + Cl*", "rev-vdW-DF2": [-0.02, 0.52, 7.6, 8.5, 9.2], "r²SCAN+rVV10": [0.04, 0.71, 5.6, 6.9, 7.8], "optB88-vdW": [0.04, 0.55, 7.3, 8.3, 9.0], "RPBE": [-0.12, 0.46, 8.2, 9.1, 9.7], "bonds_at_the_saddle": "Nb–Cl 3.41 Å", "log10_prefactor": 13.1}, {"step": "Nb(CH3)Cl* → NbCl* + CH3*", "rev-vdW-DF2": [-0.58, 0.57, 7.2, 8.3, 9.0], "r²SCAN+rVV10": [-0.67, 0.68, 6.0, 7.3, 8.2], "optB88-vdW": [-0.57, 0.53, 7.6, 8.6, 9.3], "RPBE": [-0.64, 0.5, 7.9, 8.9, 9.5], "bonds_at_the_saddle": "Nb–C 3.50 Å", "log10_prefactor": 13.3}, {"step": "NbCl* → Nb* + Cl*", "rev-vdW-DF2": [0.78, 1.2, -0.6, 1.6, 3.2], "r²SCAN+rVV10": [0.58, 1.29, -1.5, 0.9, 2.6], "optB88-vdW": [0.82, 1.22, -0.8, 1.4, 3.0], "RPBE": [1.02, 1.38, -2.5, 0.1, 1.9], "bonds_at_the_saddle": "Nb–Cl 3.40 Å", "log10_prefactor": 12.2}, {"step": "CH3* → CH2* + H*", "times": "3", "rev-vdW-DF2": [0.09, 0.91, 4.4, 5.9, 6.9], "r²SCAN+rVV10": [0.06, 0.94, 4.1, 5.6, 6.7], "optB88-vdW": [0.11, 0.94, 4.1, 5.6, 6.7], "RPBE": [0.25, 0.93, 4.2, 5.7, 6.7], "bonds_at_the_saddle": "C–H 1.76 Å", "log10_prefactor": 13.9}, {"step": "CH2* → CH* + H*", "times": "3", "rev-vdW-DF2": [-0.16, 0.54, 8.4, 9.2, 9.8], "r²SCAN+rVV10": [-0.18, 0.64, 7.4, 8.4, 9.1], "optB88-vdW": [-0.17, 0.58, 8.0, 8.9, 9.5], "RPBE": [-0.1, 0.6, 7.8, 8.7, 9.4], "bonds_at_the_saddle": "C–H 1.62 Å", "log10_prefactor": 14.0}, {"step": "2 CH* → C2H2*", "times": "3/2", "rev-vdW-DF2": [0.37, 1.13, 1.4, 3.5, 5.0], "r²SCAN+rVV10": [0.37, 1.32, -0.6, 1.9, 3.6], "optB88-vdW": [0.4, 1.22, 0.5, 2.7, 4.3], "RPBE": [0.22, 1.16, 1.1, 3.3, 4.8], "bonds_at_the_saddle": "C–C 1.82 Å", "log10_prefactor": 13.4}, {"step": "C2H2* → C2H2(g)", "times": "3/2", "rev-vdW-DF2": [2.67, 2.67, -10.6, -5.8, -2.4], "r²SCAN+rVV10": [2.96, 2.96, -13.6, -8.3, -4.5], "optB88-vdW": [2.61, 2.61, -9.9, -5.2, -1.9], "RPBE": [2.07, 2.07, -4.2, -0.5, 2.1], "log10_prefactor": 17.8}, {"step": "Cl* + Si* → SiCl*", "rev-vdW-DF2": [0.1, 0.79, 4.6, 6.1, 7.1], "r²SCAN+rVV10": [0.1, 1.0, 2.4, 4.3, 5.5], "optB88-vdW": [0.16, 0.87, 3.8, 5.4, 6.5], "RPBE": [0.0, 0.83, 4.2, 5.8, 6.8], "bonds_at_the_saddle": "Si–Cl 2.62 Å", "log10_prefactor": 13.0}, {"step": "SiCl* + Cl* → SiCl2*", "rev-vdW-DF2": [0.88, 1.09, 1.5, 3.5, 4.9], "r²SCAN+rVV10": [0.96, 1.26, -0.4, 2.0, 3.6], "optB88-vdW": [0.76, 1.07, 1.7, 3.7, 5.1], "RPBE": [0.69, 0.96, 2.9, 4.7, 5.9], "bonds_at_the_saddle": "Si–Cl 2.34 Å", "log10_prefactor": 13.1}, {"step": "SiCl2* → SiCl2(g)", "rev-vdW-DF2": [2.05, 2.05, -4.3, -0.7, 1.8], "r²SCAN+rVV10": [2.34, 2.34, -7.4, -3.3, -0.4], "optB88-vdW": [2.02, 2.02, -4.0, -0.4, 2.0], "RPBE": [1.42, 1.42, 2.5, 4.9, 6.5], "log10_prefactor": 17.3}, {"step": "2 H* → H2*", "times": "3", "note": "Its top is the highest of several saddles.", "rev-vdW-DF2": [0.68, 1.35, -0.7, 1.9, 3.7], "r²SCAN+rVV10": [0.78, 1.51, -2.5, 0.4, 2.5], "optB88-vdW": [0.68, 1.31, -0.3, 2.2, 4.0], "RPBE": [0.61, 1.27, 0.1, 2.6, 4.3], "bonds_at_the_saddle": "H–H 0.77 Å", "log10_prefactor": 13.7}, {"step": "H2* → H2(g)", "times": "3", "rev-vdW-DF2": [0.23, 0.23, 13.0, 13.1, 13.1], "r²SCAN+rVV10": [0.3, 0.3, 12.4, 12.8, 13.1], "optB88-vdW": [0.16, 0.16, 13.0, 13.1, 13.1], "RPBE": [0.02, 0.02, 13.0, 13.1, 13.1], "log10_prefactor": 15.1}, {"step": "Nb* → Nb(s)", "reaction_energy_eV": {"rev-vdW-DF2": -0.3, "r²SCAN+rVV10": 0.05, "optB88-vdW": -0.34, "RPBE": -0.16}}, {"step": "1/2 Nb(s) + Si* → 1/2 NbSi2(s)", "times": "2", "reaction_energy_eV": {"rev-vdW-DF2": -0.68, "r²SCAN+rVV10": -0.78, "optB88-vdW": -0.56, "RPBE": -0.66}}]}, {"dose": "SiH3CH3", "sum": "3 SiH3CH3(g) → 3/2 C2H2(g) + 15/2 H2(g) + 3 Si*", "steps": [{"step": "SiH3CH3(g) → SiH3CH3*", "times": "3", "rev-vdW-DF2": [-0.85, 0.0, 5.1, 5.0, 5.0], "r²SCAN+rVV10": [-0.91, 0.0, 5.1, 5.0, 5.0], "optB88-vdW": [-0.7, 0.0, 5.1, 5.0, 5.0], "RPBE": [-0.1, 0.0, 2.2, 2.1, 2.1]}, {"step": "SiH3CH3* → SiH2CH3* + H*", "times": "3", "rev-vdW-DF2": [-0.69, 0.03, 13.0, 13.1, 13.1], "r²SCAN+rVV10": [-0.78, 0.03, 13.0, 13.1, 13.1], "optB88-vdW": [-0.6, 0.05, 12.9, 13.0, 13.0], "RPBE": [-0.62, 0.04, 13.0, 13.1, 13.1], "bonds_at_the_saddle": "Si–H 1.96 Å", "log10_prefactor": 13.3}, {"step": "SiH2CH3* → SiHCH3* + H*", "times": "3", "note": "In DFT further bonds parted beyond its top.", "rev-vdW-DF2": [-0.34, 0.06, 13.0, 13.0, 13.0], "r²SCAN+rVV10": [-0.39, 0.05, 13.0, 13.1, 13.1], "optB88-vdW": [-0.35, 0.08, 12.7, 12.8, 12.9], "RPBE": [-0.33, 0.06, 13.0, 13.0, 13.0], "bonds_at_the_saddle": "Si–H 2.02 Å", "log10_prefactor": 13.5}, {"step": "SiHCH3* → SiCH3* + H*", "times": "3", "rev-vdW-DF2": [-0.36, 0.03, 13.0, 13.1, 13.1], "r²SCAN+rVV10": [-0.43, 0.03, 13.0, 13.1, 13.1], "optB88-vdW": [-0.35, 0.06, 12.8, 12.9, 12.9], "RPBE": [-0.35, 0.03, 13.0, 13.1, 13.1], "bonds_at_the_saddle": "Si–H 1.97 Å", "log10_prefactor": 13.4}, {"step": "SiCH3* → CH3* + Si*", "times": "3", "rev-vdW-DF2": [0.23, 1.68, -5.0, -1.9, 0.2], "r²SCAN+rVV10": [0.21, 1.79, -6.2, -2.9, -0.6], "optB88-vdW": [0.18, 1.69, -5.1, -2.0, 0.2], "RPBE": [0.33, 1.82, -6.5, -3.2, -0.9], "bonds_at_the_saddle": "C–Si 2.63 Å", "log10_prefactor": 12.8}, {"step": "CH3* → CH2* + H*", "times": "3", "values": "as above"}, {"step": "CH2* → CH* + H*", "times": "3", "values": "as above"}, {"step": "2 CH* → C2H2*", "times": "3/2", "values": "as above"}, {"step": "C2H2* → C2H2(g)", "times": "3/2", "values": "as above"}, {"step": "2 H* → H2*", "times": "15/2", "values": "as above"}, {"step": "H2* → H2(g)", "times": "15/2", "values": "as above"}]}]}, "competing_reactions": {"fastest_steps_of_each_reactant_and_ligand": {"Nb(CH3)3Cl2*": [{"step": "Nb(CH3)3Cl2* → Nb(CH3)2Cl2* + CH3*", "values": "as above"}, {"step": "Nb(CH3)3Cl2* → Nb(CH3)3Cl* + Cl*", "rev-vdW-DF2": [-0.61, 0.26, 10.9, 11.4, 11.7], "r²SCAN+rVV10": [-0.8, 0.27, 10.9, 11.3, 11.7], "optB88-vdW": [-0.46, 0.27, 10.9, 11.3, 11.7], "RPBE": [-0.93, 0.19, 11.7, 12.0, 12.3], "bonds_at_the_saddle": "Nb–Cl 3.38 Å", "log10_prefactor": 13.7}, {"step": "Nb(CH3)3Cl2* → Nb(CH2)(CH3)2Cl2* + H*", "rev-vdW-DF2": [-0.79, 0.49, 9.0, 9.7, 10.2], "r²SCAN+rVV10": [-0.95, 0.53, 8.6, 9.3, 9.9], "optB88-vdW": [-0.72, 0.5, 8.9, 9.6, 10.1], "RPBE": [-1.09, 0.51, 8.7, 9.5, 10.0], "bonds_at_the_saddle": "C–H 1.76 Å", "log10_prefactor": 14.0}, {"step": "Nb(CH3)3Cl2* → Nb(CH3)3Cl2(g)", "rev-vdW-DF2": [1.72, 1.72, 4.0, 7.0, 9.1], "r²SCAN+rVV10": [1.68, 1.68, 4.4, 7.4, 9.4], "optB88-vdW": [1.56, 1.56, 5.6, 8.4, 10.2], "RPBE": [-0.41, 0.0, 13.0, 13.1, 13.1], "log10_prefactor": 22.1}], "SiH3CH3*": [{"step": "SiH3CH3* → SiH2CH3* + H*", "values": "as above"}, {"step": "SiH3CH3* → SiH3CH3(g)", "rev-vdW-DF2": [0.85, 0.85, 7.8, 9.3, 10.4], "r²SCAN+rVV10": [0.91, 0.91, 7.2, 8.8, 9.9], "optB88-vdW": [0.7, 0.7, 9.4, 10.7, 11.5], "RPBE": [0.1, 0.1, 13.0, 13.1, 13.1], "log10_prefactor": 16.8}, {"step": "SiH3CH3* → SiH3* + CH3*", "rev-vdW-DF2": [-0.4, 1.22, -0.1, 2.1, 3.7], "r²SCAN+rVV10": [-0.5, 1.28, -0.7, 1.6, 3.3], "optB88-vdW": [-0.46, 1.29, -0.8, 1.5, 3.2], "RPBE": [-0.29, 1.31, -1.0, 1.4, 3.0], "bonds_at_the_saddle": "C–Si 2.25 Å", "log10_prefactor": 12.9}], "CH3*": [{"step": "CH3* → CH2* + H*", "values": "as above"}, {"step": "CH3* → CH3(g)", "rev-vdW-DF2": [2.55, 2.55, -9.3, -4.8, -1.7], "r²SCAN+rVV10": [2.52, 2.52, -8.9, -4.5, -1.4], "optB88-vdW": [2.48, 2.48, -8.6, -4.2, -1.1], "RPBE": [2.03, 2.03, -3.7, -0.2, 2.3], "log10_prefactor": 17.7}]}, "the_precursor_alone": {"gases_given_off_less_taken_up_per_nm2": {"H2(g)": 12, "Nb(CH3)3Cl2(g)": -3.5, "C2H2(g)": 2.4, "HCl(g)": 0.98, "SiCl2(g)": 0.75, "NbCl4(g)": 0.12, "C2H4(g)": 0.086}, "left_on_each_nm2": {"SiCl*": 2.7, "CHC*": 1.9, "Cl*": 1.2, "C2*": 0.81, "Si*": 0.59, "SiCH3*": 0.14}, "one_of_its_routes": "3/7 NbSi2(s) + Nb(CH3)3Cl2(g) → 2/7 Nb5Si3(s) + 3/2 C2H2(g) + 3 H2(g) + 2 Cl*", "steps": [{"step": "Nb(CH3)3Cl2(g) → Nb(CH3)3Cl2*", "values": "as above"}, {"step": "Nb(CH3)3Cl2* → Nb(CH3)2Cl2* + CH3*", "values": "as above"}, {"step": "Nb(CH3)2Cl2* → Nb(CH3)Cl2* + CH3*", "values": "as above"}, {"step": "Nb(CH3)Cl2* → Nb(CH3)Cl* + Cl*", "values": "as above"}, {"step": "Nb(CH3)Cl* → NbCl* + CH3*", "values": "as above"}, {"step": "NbCl* → Nb* + Cl*", "values": "as above"}, {"step": "CH3* → CH2* + H*", "times": "3", "values": "as above"}, {"step": "CH2* → CH* + H*", "times": "3", "values": "as above"}, {"step": "2 CH* → C2H2*", "times": "3/2", "values": "as above"}, {"step": "C2H2* → C2H2(g)", "times": "3/2", "values": "as above"}, {"step": "2 H* → H2*", "times": "3", "values": "as above"}, {"step": "H2* → H2(g)", "times": "3", "values": "as above"}, {"step": "Nb* → Nb(s)", "values": "as above"}, {"step": "5/7 NbSi2(s) → 1/7 Nb5Si3(s) + Si*", "times": "2", "reaction_energy_eV": {"rev-vdW-DF2": 0.27, "r²SCAN+rVV10": 0.28, "optB88-vdW": 0.15, "RPBE": 0.23}}, {"step": "1/2 Nb(s) + Si* → 1/2 NbSi2(s)", "times": "2", "values": "as above"}]}, "by_thermodynamics": {"Nb(CH3)3Cl2": {"reaction": "5/6 NbSi2(s) + Nb(CH3)3Cl2(g) → 11/6 NbC(s) + 7/6 SiC(s) + 1/2 SiCl4(g) + 9/2 H2(g)", "electronic energy, and free energy at 200, 300 and 400 °C with each gas at 1 bar, in eV": {"rev-vdW-DF2": [-1.34, -3.97, -4.34, -4.73], "r²SCAN+rVV10": [-1.01, -3.64, -4.01, -4.39], "optB88-vdW": [-1.41, -4.04, -4.41, -4.79], "RPBE": [0.0, -2.62, -3.0, -3.38]}}, "SiH3CH3": {"reaction": "SiH3CH3(g) → SiC(s) + 3 H2(g)", "electronic energy, and free energy at 200, 300 and 400 °C with each gas at 1 bar, in eV": {"rev-vdW-DF2": [-0.01, -1.2, -1.38, -1.57], "r²SCAN+rVV10": [0.08, -1.11, -1.29, -1.48], "optB88-vdW": [0.03, -1.17, -1.35, -1.53], "RPBE": [0.6, -0.59, -0.77, -0.96]}}}, "decomposition_in_the_gas": {"method": "Single points in Gaussian bases in our DFT code, on PBE0-D3(BJ) structures, for the single steps that a search with the learned potential OrbMol-v2 found likeliest. Saddles have transition-state theory's rates, and bonds that break without one a ceiling, from rejoining at every collision. Surfaces, chains and routes of several steps aren't counted, and can be far faster. Against 5 measured rates of silanes' and aluminium alkyls' eliminations at high pressure, the rates were off by a mean factor of 18.1 in ωB97M-V, 19.8 in PBE0-D3(BJ) and 86.0 in r²SCAN-D4. So ωB97M-V missed our pass mark (tenfold, with differences under 50% off and 85% right in sign). No transition metal's rate was checked, nor the slowing at low pressure. These rates aren't in the simulation.", "Nb(CH3)3Cl2": {"fastest_at_400_°C": "Nb(CH3)3Cl2 → Nb(CH3)2Cl2 + CH3", "doubts": ["The total lacks Nb(CH3)3Cl2 → Nb(CH3)Cl2 + C2H6, which has no rate but may be faster."], "log10 of a ceiling on the calculated channels' forward rate per second at 200, 300 and 400 °C": {"ωB97M-V": [-1.5, 2.0, 4.1], "PBE0-D3(BJ)": [-1.5, 2.0, 4.1], "r²SCAN-D4": [-1.4, 2.1, 4.1], "ωB97M(2)": [-2.2, 1.2, 3.6], "CCSD(T)": [-1.9, 1.4, 3.7]}}, "SiH3CH3": {"fastest_at_400_°C": "SiH3CH3 → SiHCH3 + H2", "doubts": ["This molecule is one of the check's. At 915 °C and high pressure, ωB97M-V's rate for single molecules is 1.8 times too slow."], "log10 of the calculated channels' forward rate per second at 200, 300 and 400 °C": {"ωB97M-V": [-14.1, -9.2, -5.7], "PBE0-D3(BJ)": [-12.9, -8.2, -4.9], "r²SCAN-D4": [-12.6, -7.9, -4.7], "ωB97M(2)": [-15.1, -10.0, -6.4], "CCSD(T)": [-14.6, -9.5, -6.0]}}}}, "simulated_growth": {"about": "Simulated every 25 °C. Growth is the metal's atoms a nm² in the last cycle, and counts from 0.15. That deposit may then still be changing, by tenfold or more. What one reactant deposits otherwise is named at about that share, and etching is a net loss of the metal. Such rates assume an endless supply of gas. Self-limited growth needn't be saturated, since the cycle may clear the residues that stop a reactant by itself. A window is where growth is self-limited, the metal's share of the deposit is within 9 at.% of the film's, the precursor doesn't go on depositing with its residues, and no foreign solid is named. One is named only if it's favoured at the end of every dose (in unlimited growth, of the precursor's), among the elements and the incomplete set of compounds, nearly all binary, that were calculated. The face also has to hold over one atom a nm² of each of its foreign elements, even if only in whole ligands, so a solid may be favoured within a window too. Of several, the one that gains most for each of its atoms is named, though another may be more stable. Where the cycles swing, and no solid passes that test in all of them, one that passes it in over half of them is named. All four functionals put every checked deposition from a halide, a carbonyl or RuO4 too far uphill, by about half of its enthalpy's mean size, so a lack of growth, or etching, may be false even where they agree.", "doubt": "Any metal from the precursor by itself grows at this compound face's rates, though it would soon cover the face, so such growth may be false. The precursor's carbon has no sink in the model's main runs, so any that stays shuts the face, and limits the growth by assumption. A lack of deposition by the precursor alone, or a window's upper end, is therefore no sign that it's stable. At 275 °C in rev-vdW-DF2 the cycles don't settle, but swing, and their mean is given. Such swings need the model's uniform layer, and may not be real. Near or below the simulated amounts of Si*, DFT's layers rebuild the face or react, so their saturation is unsure, and a real face may go on reacting.", "rev-vdW-DF2": {"Nb in a cycle": [0, 0, 0.01, 0.031, 0.25, 0.78, 2.0], "Si in a cycle": [0, 0, 0, 0.071, 0.5, 1.6, 4.0], "Nb from the precursor alone, with no sink for its carbon": [0, 0.017, 0.015, 0.03, 0, 0.0051, 0.0069], "the same if its residues can form solids": [0, 0.017, 0.025, 0.038, 0.15, 0.45, 1.3], "Nb from the precursor alone, if its residues can form solids, and its carbon graphite, with no barrier": [0, 0.017, 0, 0.019, 0.2, 1.1, 4.1], "where_the_layer_swings_from_cycle_to_cycle_so_that_the_last_ones'_mean_is_given": "275 °C", "C left in broken ligands by its first dose": [5.2, 6.1, 6.7, 6.9, 6.8, 6.3, 5.5], "at_275_°C_where_the_cycles_give_no_growth": {"left_on_each_nm2": {"SiCH3*": 6.4, "CHC*": 3.4, "Cl*": 0.7, "H*": 0.064}}}, "r²SCAN+rVV10": {"°C": [100, 150, 200, 250, 300, 350, 400], "Nb in a cycle": [0, 0, 0, 0.0064, 0.03, 0.13, 0.48], "Si in a cycle": [0, 0, 0, 0.0076, 0.06, 0.26, 0.96], "Nb from the precursor alone, with no sink for its carbon": [0, 0.01, 0, 0.013, 0.018, 0, 0], "the same if its residues can form solids": [0, 0.01, 0, 0.026, 0.024, 0.073, 0.26], "Nb from the precursor alone, if its residues can form solids, and its carbon graphite, with no barrier": [0, 0.01, 0, 0.021, 0.0096, 0.13, 0.66], "still_changing_in_the_last_cycle": "300 °C", "C left in broken ligands by its first dose": [4.7, 5.1, 5.6, 6.7, 6.6, 6.5, 6.2], "at_350_°C_where_the_cycles_give_no_growth": {"left_on_each_nm2": {"Si*": 14, "CHC*": 3.8, "SiCH3*": 0.58, "H*": 0.057}, "most_limiting_step": "Nb(CH3)3Cl2* → Nb(CH3)2Cl2* + CH3*, in the dose and purge of Nb(CH3)3Cl2. Its barrier on the bare face is 0.17 eV. Made ten times faster both ways, it raises the growth a few cycles later from 0.13 to 0.28, the most of 20 tried that pile up no residue."}}, "optB88-vdW": {"°C": [100, 150, 200, 250, 300, 350, 400], "Nb in a cycle": [0, 0, 0.0073, 0.027, 0.19, 0.51, 1.2], "Si in a cycle": [0, 0, 0, 0.055, 0.37, 1.0, 2.5], "Nb from the precursor alone, with no sink for its carbon": [0, 0.019, 0.009, 0.02, 0, 0, 0], "the same if its residues can form solids": [0, 0.019, 0.023, 0.024, 0.083, 0.23, 0.66], "Nb from the precursor alone, if its residues can form solids, and its carbon graphite, with no barrier": [0, 0.019, 0.015, 0.022, 0.15, 0.73, 2.5], "C left in broken ligands by its first dose": [4.6, 5.6, 6.5, 7.0, 6.7, 6.1, 5.5], "at_275_°C_where_the_cycles_give_no_growth": {"left_on_each_nm2": {"SiCH3*": 6.4, "CHC*": 3.0, "Cl*": 1.2}, "most_limiting_step": "Nb(CH3)3Cl2* → Nb(CH3)2Cl2* + CH3*, in the dose and purge of Nb(CH3)3Cl2. Its barrier on the bare face is 0.16 eV. Made ten times faster both ways, it raises the growth a few cycles later from 0.078 to 0.13, the most of 16 tried that pile up no residue."}}, "RPBE": {"°C": [100, 150, 200, 250, 300, 350, 400], "Nb in a cycle": [0, 0, 0, 0, 0, 0, 0], "Si in a cycle": [0, 0, 0, 0, 0, 0, 0], "Nb from the precursor alone, with no sink for its carbon": [0, 0, 0, 0, 0, 0, 0], "Nb from the precursor alone, if its residues can form solids, and its carbon graphite, with no barrier": [0, 0, 0, 0, 0, 0, 0], "C left in broken ligands by its first dose": [0, 0, 0, 0, 0, 0, 0], "at_400_°C_where_the_cycles_give_no_growth": {"left_on_each_nm2": {"Si*": 16, "C2*": 0.37, "C*": 0.062}, "most_limiting_step": "Nb(CH3)3Cl2* → Nb(CH3)3Cl* + Cl*, in the dose and purge of Nb(CH3)3Cl2. Its barrier on the bare face is 0.19 eV. Made ten times faster both ways, it raises the growth a few cycles later from 2.4e-08 to 8e-08, the most of 28 tried that pile up no residue."}}, "rev-vdW-DF2, if every adsorbate crowds every other": {"50 °C": "no growth of NbSi2", "75 to 275 °C": "no growth of NbSi2, with solid NbC favoured", "300 to 350 °C": "no growth of NbSi2, with solid NbC favoured; the precursor by itself deposits more if its residues can form NbC", "375 °C": "self-limited growth, with solid NbC favoured; the precursor by itself deposits more if its residues can form NbC", "400 to 425 °C": "self-limited growth, off the film's composition; the precursor by itself deposits more if its residues can form NbC", "450 °C": "self-limited growth, off the film's composition; a dose converts or removes nearly all of the main solid within reach, so the amounts may depend on that assumed depth; the precursor by itself deposits more if its residues can form NbC", "475 °C": "self-limited growth; a dose converts or removes nearly all of the main solid within reach, so the amounts may depend on that assumed depth; the precursor by itself deposits more if its residues can form NbC", "500 to 650 °C": "no growth of NbSi2; the precursor by itself deposits more if its residues can form NbC"}, "rev-vdW-DF2, if a metal atom can join or leave the film with one halogen, as at a kink": {"50 °C": "no growth of NbSi2, with solid NbC favoured", "75 to 275 °C": "no growth of NbSi2, with solid C favoured", "300 °C": "self-limited growth, with solid C favoured", "325 °C": "self-limited growth, with solid SiC favoured; the precursor by itself deposits more if its residues can form NbC", "350 to 650 °C": "self-limited growth, with solid C favoured; the precursor by itself deposits more if its residues can form NbC"}}, "one_simulated_cycle": {"about": "Only the largest amounts are given.", "doses": [{"dose": "Nb(CH3)3Cl2", "gases_given_off_less_taken_up": {"H2(g)": 2.4, "C2H2(g)": 1.1, "Nb(CH3)3Cl2(g)": -0.78, "SiCl2(g)": 0.78}, "left_after_its_purge": {"Si*": 13, "CHC*": 3.3, "C2*": 0.33, "SiCH3*": 0.25}, "change_in_solids": {"NbSi2(s)": 0.78}}, {"dose": "SiH3CH3", "gases_given_off_less_taken_up": {"H2(g)": 5.8, "SiH3CH3(g)": -2.3, "C2H2(g)": 1.2}, "left_after_its_purge": {"Si*": 15, "CHC*": 3.3, "SiCH3*": 0.26, "C2*": 0.25}, "change_in_solids": {}}]}, "simulated_window_up_to_400_°C": {"rev-vdW-DF2": "none", "r²SCAN+rVV10": "none", "optB88-vdW": "none", "RPBE": "none", "agreement": "No functional has one.", "rev-vdW-DF2, if every adsorbate crowds every other": "none", "rev-vdW-DF2, if a metal atom can join or leave the film with one halogen, as at a kink": "none", "self-limited growth, without the window's other conditions": {"rev-vdW-DF2": "300 to 400 °C", "r²SCAN+rVV10": "375 to 400 °C", "optB88-vdW": "300 to 400 °C", "RPBE": "none"}}}